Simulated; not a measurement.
{"formula": "Ba6Ge2ON", "space_group": "P2_1/c", "property": "orbital make-up of the electronic states", "method": {"name": "r²SCAN+rVV10, with Löwdin's projections of the states", "program": "our DFT code", "known_error": "In our tests on 61 crystals, our DFT code and VASP agreed within 0.05 eV on a centre and 1 point on a share nine times in ten, but another choice of orbitals often changes a share by 10 to 60% of itself, and typically moves a centre by 0.1 eV, or by 0.3 for an early metal's d and 0.7 for a metal's p."}, "notes": ["Our DFT code projects the states on free atoms' orbitals, made orthogonal by Löwdin's method, and our own script averages over energy, so counts and shares are approximate.", "A shell's centre is the mean energy of the middle 80% of its filled states, over all its element's atoms, and its marks are the means around their 10% and 90% points. Its count includes its share of the bonds, so a formally empty shell has one too.", "What a shell has below the lowest energy that is counted, as in the 2s bands of N, O and F, is left out, so its count can be short.", "Energies are from the Fermi level, and states are counted down to −12 eV, or −17 for Ba 5p and Ge 4s. A shell may have gaps between its marks, so its centre is a mean and needn't be a level. Weight in a distant band can pull a mark far out, and the centre too.", "Densities of states are of both spins, and are converged to about 5%, except beside narrow peaks and in dips. Those at the Fermi level are averaged over about 0.1 eV, so beside a steep edge they take in its tail.", "The rest of the states lies in shells that aren't named, such as most elements' outer s, or in no orbital, as between the atoms. Most metals' empty p shells aren't projected on, so their neighbours' counts and shares take in part of that weight.", "The empty d shell of Ba is projected on for the shares, and not for the counts.", "The d shell of Ba is wide enough to take in part of the neighbours' states, so its weight at the Fermi level can be too high.", "These states are calculated without spin–orbit coupling, which would split Ba 5p."], "values": {"filled_shells": {"Ba 5p": {"electrons_per_atom": 5.9, "centre_eV": -13.14, "lower_mark_eV": -13.8, "upper_mark_eV": -12.4}, "Ge 4s": {"electrons_per_atom": 1.7, "centre_eV": -6.81, "lower_mark_eV": -7.0, "upper_mark_eV": -6.7}, "Ge 4p": {"electrons_per_atom": 4.0, "centre_eV": -0.52, "lower_mark_eV": -1.1, "upper_mark_eV": -0.1}, "O 2p": {"electrons_per_atom": 5.3, "centre_eV": -2.79, "lower_mark_eV": -2.9, "upper_mark_eV": -2.0}, "N 2p": {"electrons_per_atom": 4.8, "centre_eV": -0.81, "lower_mark_eV": -1.5, "upper_mark_eV": -0.5}}, "states_at_the_fermi_level_per_eV_per_atom": 0.74, "mean_states_per_eV_per_atom_in_ranges_from_the_fermi_level": {"−1.5 to 0 eV": 1.13, "−0.3 to 0 eV": 1.11, "0 to 0.3 eV": 0.33, "0 to 1.5 eV": 0.12}, "shares_at_the_fermi_level_percent": {"Ge 4p": 64, "Ba 5d": 26, "N 2p": 2, "the rest": 7}, "states_at_the_fermi_level_per_eV_per_atom_of_its_element": {"Ba 5d": 0.32, "Ge 4s": 0.01, "Ge 4p": 2.38, "O 2p": 0.023, "N 2p": 0.16}}, "structure": {"cell": {"a": 7.566, "b": 7.61, "c": 13.128, "beta": 125.16}, "sites": [["Ba", "4e", 0.1854, 0.219, 0.465], ["Ba", "4e", 0.2488, 0.7212, 0.4658], ["Ba", "4e", 0.3183, 0.0103, 0.2517], ["Ge", "4e", 0.2433, 0.0272, 0.7499], ["O", "2a", 0, 0, 0], ["N", "2d", 0.5, 0, 0.5]], "relaxed_in": "r²SCAN+rVV10", "starting_structure": "a calculated one from the Alexandria database"}, "ground_state": {"method": "r²SCAN+rVV10", "program": "our DFT code", "energy_above_hull_meV_per_atom": 25, "magnetic_order": "none"}, "notes_on_the_results": {"notes": ["Within 1.5 eV of the Fermi level the density of states, per eV and atom and averaged over about 0.1 eV, is highest (1.86) at −0.80 eV. It stays above half of that from −1.08 to −0.08 eV. Unaveraged, it is under 0.002, as in a gap or a very light band, from about +0.33 to +0.93 eV."]}, "run_times": {"this_property": ["Our DFT code, r²SCAN+rVV10 single point with density of states, 2 runs (20 atoms, 100 k-points, 486-point k-mesh for the density of states): 72 s to 1.8 min each on 16 vCPUs (AMD EPYC).", "Of these, the runs added for the analysis of the shells (methods run: r²SCAN+rVV10) used 19 vCPU-minutes.", "Of these, the runs added for the analysis of the Fermi level (methods run: r²SCAN+rVV10) used 29 vCPU-minutes.", "A calculation may also rest on runs that weren't added for it."]}}